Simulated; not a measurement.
{"formula": "SrGe2F6", "space_group": "C2/m", "property": "electric field gradients and quadrupole couplings", "method": {"name": "r²SCAN+rVV10", "program": "dft", "known_error": "In our tests on 74 crystals, 83 quadrupole couplings of various elements lay typically 10% from the measured ones, and within 25% four times in five, though small ones can be far off."}, "notes": ["The gradients are for atoms at rest. Vzz is the tensor's principal value of largest size. A coupling is the size of eQVzz/h, for the isotope's tabulated quadrupole moment Q (Stone, IAEA, INDC(NDS)-0833, 2021). A site's number counts its element's sites in the structure's order.", "The remaining notes are on the crystal's structure and ground state.", "The gap of a halide in r²SCAN+rVV10 is typically 25 to 35% too narrow, by our tests."], "caution": "The crystal's structure or ground state is in some doubt; see the notes after the results.", "values": {"sites": {"Sr": {"Vzz_1e21_V_per_m2": -4.29, "asymmetry": 0.34, "isotope": "87Sr", "quadrupole_coupling_size_MHz": 31.7, "highest_NQR_line_MHz": 5.23}, "Ge": {"Vzz_1e21_V_per_m2": -17.8, "asymmetry": 0.25, "Vzz_axis": "at 52° to its shortest bond (to F)", "isotope": "73Ge", "quadrupole_coupling_size_MHz": 84.5, "highest_NQR_line_MHz": 14.0}, "F1": {"Vzz_1e21_V_per_m2": 9.02, "asymmetry": 0.25}, "F2": {"Vzz_1e21_V_per_m2": 10.5, "asymmetry": 0.04}}}, "structure": {"cell": {"a": 9.861, "b": 6.725, "c": 4.412, "beta": 79.77}, "sites": [["Sr", "2a", 0, 0, 0], ["Ge", "4i", 0.3339, 0, 0.4411], ["F", "4i", 0.1417, 0, 0.4185], ["F", "8j", 0.1388, 0.3026, 0.8517]], "relaxed_in": "r²SCAN+rVV10", "starting_structure": "a calculated one from the Alexandria database"}, "ground_state": {"method": "r²SCAN+rVV10", "program": "dft", "energy_above_hull_meV_per_atom": 96, "magnetic_order": "none"}, "notes_on_the_results": {"notes": ["By Löwdin's projections, Ge's p orbital along the axis of Vzz holds 0.64 electrons, and the two across it 0.35 each on average. These counts move charge from anions to cations, so they compare only between sites with like neighbours, and to about 0.03 electron. In our tests such counts followed large changes of a gradient, but not always those of about 10%.", "The remaining notes are on the crystal's structure and ground state.", "The crystal's relaxation moved far from the starting structure.", "The crystal's strongest bonds, judged by their lengths, formed layers before its relaxation, and now form a three-dimensional network."]}, "run_times": {"this_property": ["r²SCAN+rVV10 single point with electric field gradients (9 atoms, 288 k-points): 16 s on 4 vCPUs (AMD EPYC).", "r²SCAN+rVV10 single point (9 atoms, 288 k-points): 24 s on 4 vCPUs (AMD EPYC).", "Together these used 2.7 vCPU-minutes."]}}